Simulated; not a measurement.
{"subject": "Segregation of Ti to the coincidence interface of Ru(0001) with TiN(001)", "series": ["Guests at the coincidence interface of Ru(0001) with TiN(001), in which the guest changes", "Ti at the interfaces of Ru (hcp), in which the other material or the faces that meet changes"], "method": "Plane-wave PAW r²SCAN, at a cutoff of 510 eV, with no spin–orbit coupling, zero-point energy or entropy. The periodic cell has 184 sites and one guest for every 1.01 nm² of the interface, 9.8 Å from its images. Its size is fixed, and its second interface, whose atoms are held, is 12.9 Å away across the Ru. The learned potential PET-MAD proposed forms at the interface from 47 starts. r²SCAN relaxed 8 of those forms, mostly the likeliest to be lowest. The perfect crystal, in a cell of 96 sites, was searched likewise. The starts had the guest both on sites and in holes, and an atom that it replaces goes to the perfect crystal. A guest beside a vacancy wasn't tried, and a large one may lie lower there. Nor was it tried on the sites of the TiN or inside that, where it may lie lower. Relaxations ran to 0.015 eV/Å, looser than the program's default, on 4 k-points with a Gaussian smearing of 0.25 eV. Each energy is a single point on 26 k-points, at a smearing of 0.15 eV, with a search for lower electronic states, extrapolated to no smearing. In those the program solves a few k-points and interpolates to the rest, which isn't its default, and the search's trials take a coarser mesh. The other cells' meshes are about as dense. The other methods are such single points on r²SCAN's lowest structures, scaled to their own volume of Ru: PBEsol (480 eV, lengths × 0.9954) and RPBE (480 eV, lengths × 1.0116). Neighbours are an element's atoms up to 1.25 times as far as its nearest. A segregation energy is a form's energy less that of the guest's lowest form in the perfect crystal, so a negative one means that the interface binds it. Whether the guest would dissolve or precipitate isn't tested.", "known_errors": "In our tests on 6 cases at interfaces, twice the area moved the lowest segregation energy by 0.04 eV on average (8% of the mean size, and at most 0.11 eV), and the change in the work of separation by 0.07 eV on average (8% of the mean size, and at most 0.18 eV). Harder searches on other potentials found a form over 0.05 eV lower, in the bulk or at the interface, in none of 20 random cases, and on the faces in 4 of 20. None of those tests had a compound wire or SiO2. ", "lab_check": "Too few measurements could be compared to pass or fail our segregation energies at interfaces. Against the only one, a loosely measured enthalpy at Al's interface with Al₂O₃, r²SCAN bound the guest too weakly, by 57% of the measured size.", "clean_interface": {"method": "r²SCAN", "surface_cells_of_wire_and_partner": [16, 11], "angle_between_their_shortest_lattice_vectors_deg": 4.3, "wire_strain_percent": 0, "partner_principal_strains_percent": [3.1, -0.2], "wire_thickness_A": 12.9, "partner_thickness_A": 8.6, "wire_atoms_in_a_full_layer": 16, "wire_atoms_added_at_the_interface": 0, "wires_outer_layers": [{"atoms": 16, "spacing_from_the_partners_first_layer_A": 2.24}], "pairs_across_the_interface": {"Ru-N": {"shortest_A": 2.16, "within_2.6_A": {"pairs_per_nm2": 9.9, "mean_A": 2.26}}, "Ru-Ti": {"shortest_A": 2.44, "within_3.67_A": {"pairs_per_nm2": 48.4, "mean_A": 3.01}}}, "work_of_separation_J_m2": 2.11, "work_of_parting_one_layer_within_the_wire_J_m2": 4.99, "found_by": "learned potentials' searches over translations and the number of the wire's atoms, with the lowest forms relaxed in r²SCAN. The orientation and termination were chosen, and the interface was kept sharp."}, "in_the_perfect_crystal": [{"form": "in place of Ru", "r²SCAN": {"site_without_the_guest": {"neighbours": "12 Ru at a mean 2.67 Å", "Voronoi_volume_A3": 13.5}, "guest_to_neighbours_A": {"Ru": [2.66, 2.66, 2.66, 2.66, 2.66, 2.66, 2.72, 2.73, 2.73, 2.73, 2.73, 2.73]}, "guest_Voronoi_volume_A3": 13.8, "largest_move_of_the_host_A": 0.02, "guest_Bader_charge_e": 1.46, "guest_Hirshfeld_moment_muB": 0.0}, "PBEsol": {"guest_Hirshfeld_moment_muB": 0.0}, "RPBE": {"guest_Hirshfeld_moment_muB": 0.0}}], "at_the_interface": [{"form": "in place of Ru, 1.0 Å from the plane", "such_places_per_nm2": 0.99, "r²SCAN": {"site_without_the_guest": {"neighbours": "1 N at a mean 2.16 Å, 9 Ru at a mean 2.76 Å and 3 Ti at a mean 2.89 Å", "Voronoi_volume_A3": 13.8}, "guest_to_neighbours_A": {"N": [2.12], "Ru": [2.63, 2.71, 2.73, 2.73, 2.74, 2.81, 2.83, 2.84, 2.91], "Ti": [2.89, 2.94, 3.09, 3.32]}, "guest_Voronoi_volume_A3": 14.1, "largest_move_of_the_host_A": 0.11, "guest_Bader_charge_e": 1.49, "guest_Hirshfeld_moment_muB": 0.0, "segregation_energy_eV": -0.72}, "PBEsol": {"guest_Hirshfeld_moment_muB": 0.0}, "RPBE": {"guest_Hirshfeld_moment_muB": 0.0}}, {"form": "in place of Ru, 1.0 Å from the plane", "such_places_per_nm2": 0.99, "r²SCAN": {"site_without_the_guest": {"neighbours": "1 N at a mean 2.18 Å, 9 Ru at a mean 2.75 Å and 3 Ti at a mean 2.90 Å", "Voronoi_volume_A3": 13.8}, "guest_to_neighbours_A": {"N": [2.17], "Ru": [2.61, 2.65, 2.65, 2.68, 2.76, 2.83, 2.84, 2.85, 3.0], "Ti": [2.85, 2.98, 3.11, 3.4]}, "guest_Voronoi_volume_A3": 14.1, "largest_move_of_the_host_A": 0.1, "guest_Bader_charge_e": 1.48, "guest_Hirshfeld_moment_muB": 0.0, "segregation_energy_eV": -0.71}}, {"form": "in place of Ru, 1.0 Å from the plane", "such_places_per_nm2": 0.99, "r²SCAN": {"site_without_the_guest": {"neighbours": "1 N at a mean 2.17 Å, 9 Ru at a mean 2.73 Å and 3 Ti at a mean 2.90 Å", "Voronoi_volume_A3": 13.6}, "guest_to_neighbours_A": {"N": [2.1], "Ru": [2.6, 2.68, 2.72, 2.72, 2.76, 2.78, 2.81, 2.81, 2.85], "Ti": [2.87, 2.92, 3.1, 3.28]}, "guest_Voronoi_volume_A3": 13.8, "largest_move_of_the_host_A": 0.09, "guest_Bader_charge_e": 1.48, "guest_Hirshfeld_moment_muB": 0.0, "segregation_energy_eV": -0.68}}, {"form": "in place of Ru, 1.0 Å from the plane", "such_places_per_nm2": 0.99, "r²SCAN": {"site_without_the_guest": {"neighbours": "1 N at a mean 2.20 Å, 9 Ru at a mean 2.73 Å and 3 Ti at a mean 2.91 Å", "Voronoi_volume_A3": 13.6}, "guest_to_neighbours_A": {"N": [2.17], "Ru": [2.58, 2.66, 2.68, 2.69, 2.76, 2.79, 2.81, 2.82, 2.92], "Ti": [2.82, 3.0, 3.11, 3.37]}, "guest_Voronoi_volume_A3": 13.9, "largest_move_of_the_host_A": 0.11, "guest_Bader_charge_e": 1.47, "guest_Hirshfeld_moment_muB": 0.0, "segregation_energy_eV": -0.64}}, {"form": "in place of Ru, 1.0 Å from the plane", "such_places_per_nm2": 0.99, "r²SCAN": {"site_without_the_guest": {"neighbours": "1 N at a mean 2.29 Å, 9 Ru at a mean 2.73 Å and 2 Ti at a mean 2.69 Å", "Voronoi_volume_A3": 13.5}, "guest_to_neighbours_A": {"N": [2.37], "Ru": [2.52, 2.58, 2.58, 2.66, 2.73, 2.73, 2.75, 2.94, 3.05], "Ti": [2.83, 2.91, 3.47]}, "guest_Voronoi_volume_A3": 13.9, "largest_move_of_the_host_A": 0.1, "guest_Bader_charge_e": 1.42, "guest_Hirshfeld_moment_muB": 0.0, "segregation_energy_eV": -0.62}}, {"form": "in place of Ru, 1.0 Å from the plane", "such_places_per_nm2": 0.99, "r²SCAN": {"site_without_the_guest": {"neighbours": "1 N at a mean 2.30 Å, 2 Ti at a mean 2.71 Å and 9 Ru at a mean 2.73 Å", "Voronoi_volume_A3": 13.5}, "guest_to_neighbours_A": {"N": [2.34], "Ru": [2.5, 2.6, 2.65, 2.69, 2.71, 2.73, 2.8, 2.9, 3.01], "Ti": [2.8, 2.94, 3.4]}, "guest_Voronoi_volume_A3": 13.9, "largest_move_of_the_host_A": 0.14, "guest_Bader_charge_e": 1.42, "guest_Hirshfeld_moment_muB": 0.0, "segregation_energy_eV": -0.59}}, {"form": "in place of Ru, 3.2 Å from the plane (the roomiest site)", "such_places_per_nm2": 0.99, "r²SCAN": {"site_without_the_guest": {"neighbours": "12 Ru at a mean 2.69 Å", "Voronoi_volume_A3": 13.9}, "guest_to_neighbours_A": {"Ru": [2.59, 2.7, 2.71, 2.72, 2.73, 2.73, 2.73, 2.74, 2.74, 2.75, 2.75, 2.77]}, "guest_Voronoi_volume_A3": 14.2, "largest_move_of_the_host_A": 0.06, "guest_Bader_charge_e": 1.48, "guest_Hirshfeld_moment_muB": 0.0, "segregation_energy_eV": -0.48}}, {"form": "in place of Ru, 3.4 Å from the plane (the tightest site)", "such_places_per_nm2": 0.99, "r²SCAN": {"site_without_the_guest": {"neighbours": "12 Ru at a mean 2.65 Å", "Voronoi_volume_A3": 13.1}, "guest_to_neighbours_A": {"Ru": [2.49, 2.5, 2.57, 2.62, 2.65, 2.67, 2.7, 2.71, 2.72, 2.75, 2.78, 2.8]}, "guest_Voronoi_volume_A3": 13.3, "largest_move_of_the_host_A": 0.06, "guest_Bader_charge_e": 1.44, "guest_Hirshfeld_moment_muB": 0.0, "segregation_energy_eV": -0.29}}], "lowest_form": {"segregation_energy_eV": {"r²SCAN": -0.72, "PBEsol": -0.8, "RPBE": -0.72}, "agreement": "The methods agree on the sign. In r²SCAN, PBEsol and RPBE the interface binds the guest. They span 0.08 eV, or 10% of the largest."}, "cohesion": {"method": "The cell is parted between its two materials by 13 Å of vacuum, with a dipole correction, and relaxed. The change in the work of separation is the guest's energy on the faces less that in its lowest form at the interface (Rice and Wang's measure), so a positive one strengthens it and a negative one embrittles it. This is ideal brittle parting, with no plasticity, and it matters only as far as the guest gathers there. r²SCAN relaxed 4 of the potential's forms on the faces. The two materials stay joined at the cell's second interface.", "lab_check": "This sort missed its lab check, of the sign of a guest's effect on adhesion. With the guest in the lowest form that counted on either face, r²SCAN (in some cases r²SCAN+rVV10) had the right sign in 12 of 13 cases where it lowers a measured adhesion, and in 6 of 11 where it raises one (3 of 11 before we found values on oxides' faces unsound, and stopped counting them). With the guest kept on the wire's face those were 9 of 13 and 9 of 11. Most of the measurements are loose, and a bare face can be far more reactive than a real one.", "with_the_guest_on_the_face_of_the_wire": {"form": "in place of Ru, 2.0 Å beneath the outermost plane of the face of Ru", "r²SCAN": {"site_without_the_guest": {"neighbours": "12 Ru at a mean 2.66 Å", "Voronoi_volume_A3": 13.3}, "guest_to_neighbours_A": {"Ru": [2.54, 2.54, 2.54, 2.71, 2.72, 2.72, 2.72, 2.72, 2.72, 2.73, 2.73, 2.73]}, "guest_Voronoi_volume_A3": 13.5, "largest_move_of_the_host_A": 0.03, "guest_Bader_charge_e": 1.47, "guest_Hirshfeld_moment_muB": 0.0, "change_in_work_function_eV": -0.07, "segregation_energy_eV": -0.59}, "PBEsol": {"guest_Hirshfeld_moment_muB": 0.0}, "RPBE": {"guest_Hirshfeld_moment_muB": 0.0}, "change_in_work_of_separation_eV_per_guest": {"r²SCAN": 0.13, "PBEsol": 0.17, "RPBE": 0.2}, "at_this_coverage": {"r²SCAN": {"J_m2": 0.02, "percent_of_the_clean_work": 1.0}}, "agreement": "The methods agree on the sign. In r²SCAN, PBEsol and RPBE it raises the work of separation of the interface. They span 0.07 eV, or 35% of the largest.", "on_another_form": "In PBEsol the change is that of another of r²SCAN's forms there, which lies lower in that method."}, "with_the_guest_on_the_face_of_the_other_material": {"form": "added, 1.5 Å beyond the outermost plane of the face of TiN", "r²SCAN": {"guest_to_neighbours_A": {"N": [1.96, 1.96], "Ti": [2.46, 2.46]}, "largest_move_of_the_host_A": 0.28, "guest_Bader_charge_e": 0.81, "guest_Hirshfeld_moment_muB": 0.37, "change_in_work_function_eV": -0.15, "segregation_energy_eV": 3.08}, "PBEsol": {"guest_Hirshfeld_moment_muB": 0.0}, "RPBE": {"guest_Hirshfeld_moment_muB": 0.0}, "change_in_work_of_separation_eV_per_guest": {"r²SCAN": 3.8, "PBEsol": 3.72, "RPBE": 3.56}, "at_this_coverage": {"r²SCAN": {"J_m2": 0.6, "percent_of_the_clean_work": 28.5}}, "agreement": "The methods agree on the sign. In r²SCAN, PBEsol and RPBE it raises the work of this parting, which isn't the easiest. They span 0.24 eV, or 6% of the largest."}}, "structure": {"about": "The lowest form at the interface, relaxed in r²SCAN, in Å, from the guest outwards. The interface is normal to z.", "cell": [[-2.704, 9.368, 0.0], [-10.817, 0.0, 0.0], [-0.429, -0.502, 21.452]], "atoms": "Ti 0.00 0.00 0.00; N -0.26 -0.26 2.09; Ru -1.37 -2.22 -0.31; Ru -2.68 0.15 -0.39; Ru 1.41 -2.33 0.02; Ru 1.42 -0.65 -2.24; Ru -1.26 -0.63 -2.34; Ru -1.41 2.43 -0.02; Ru 0.06 1.71 -2.26; Ru 2.83 0.24 -0.16; Ti 0.09 1.87 2.20; Ru 1.49 2.49 -0.16; Ti 1.82 -0.76 2.19; Ti -2.34 0.06 2.01; N 2.13 1.34 2.10; Ti -0.62 -2.52 2.07; N -1.99 2.25 2.09; Ru 0.08 -2.97 -2.24; N 1.42 -2.83 2.13; Ru -2.60 1.71 -2.37; Ru 2.77 1.74 -2.23; N -2.80 -2.05 2.06; Ti -0.32 -0.35 4.19; Ru 0.08 0.16 -4.38; Ru -3.92 -2.16 -0.23; N 0.42 3.97 2.13; Ru -0.11 -4.55 -0.10; N 3.87 -1.27 2.12; N 0.05 1.79 4.23; Ru 2.76 -3.00 -2.16; Ru 4.12 -2.06 -0.06; Ru -2.66 -2.98 -2.41; N 1.78 -0.77 4.24; Ru -3.98 2.47 -0.41; Ru -4.02 -0.64 -2.37; Ru 4.12 -0.59 -2.22; Ti 2.51 3.42 2.15; Ti 4.19 0.89 2.13; N -2.41 0.08 4.14; Ru -1.30 4.06 -2.21; Ru 1.41 4.06 -2.19; Ru 4.16 2.58 0.02; N -0.69 -2.47 4.17; Ti 2.14 1.35 4.24; N -4.56 0.47 2.07; Ti -1.62 4.32 2.12; Ru 1.42 -2.20 -4.38; N -1.00 -4.58 2.06; Ru -1.27 -2.20 -4.46; Ti -2.05 2.19 4.17; Ru -2.64 0.15 -4.46; Ru 2.76 0.16 -4.39; Ru -1.27 2.52 -4.41; Ru -2.63 -4.52 -0.36; Ru 1.41 2.50 -4.39; Ru -5.27 0.22 -0.03; Ti 3.50 -3.35 2.14; Ti 1.40 -2.89 4.22; Ti -4.17 2.72 2.01; Ti -2.78 -2.04 4.17; Ru 2.81 -4.67 -0.03; Ti -4.91 -1.62 2.10; Ti -3.21 -4.11 2.05; Ti 0.42 3.94 4.26; Ti 3.87 -1.24 4.24; N 2.51 3.47 4.23; N 4.23 0.91 4.22; Ru -5.38 1.70 -2.33; Ti -4.49 0.52 4.15; Ru -3.98 4.05 -2.39; Ru 4.08 4.06 -2.28; N -1.67 4.34 4.20; Ti -1.06 -4.61 4.18; Ru 0.08 -4.52 -4.42; N -0.33 -0.37 6.31; Ru -4.00 -2.19 -4.43; Ru 4.10 -2.19 -4.37; N -4.13 2.63 4.15; N 3.50 -3.33 4.23; Ru -3.99 2.49 -4.45; Ru 4.11 2.50 -4.39; Ti 0.04 1.77 6.31; Ru 5.44 -2.94 -2.21; Ti 1.77 -0.76 6.34; N -4.86 -1.64 4.19; N -3.14 -4.19 4.17; Ti -2.41 0.06 6.26; Ru 1.39 -0.64 -6.54; Ru -1.28 -0.63 -6.57; Ru 0.04 1.71 -6.56; Ti -0.69 -2.51 6.27; N 2.15 1.34 6.36; Ru 2.76 -4.53 -4.37; Ru -2.64 -4.54 -4.46; N -2.05 2.19 6.29; Ru 5.46 0.16 -4.40; Ru 5.48 -4.43 0.01; N 5.58 -3.83 2.13; N 1.40 -2.92 6.32; N -2.78 -2.05 6.28; Ru 0.07 -2.97 -6.58; N -6.25 3.00 2.10; Ru 2.76 1.73 -6.49; Ru -2.62 1.72 -6.57; N 0.42 3.90 6.35; N 3.86 -1.21 6.36; Ti 2.51 3.45 6.33; Ti 4.22 0.90 6.34; Ru 2.75 -2.98 -6.52; Ru -2.62 -2.98 -6.59; Ru -3.99 -0.63 -6.57; Ru 4.12 -0.62 -6.49; N -4.50 0.50 6.28; Ru 1.40 4.07 -6.50; Ti -1.68 4.30 6.30; Ru -1.30 4.06 -6.58; N -1.06 -4.61 6.29; Ti -4.13 2.65 6.27; Ti 3.50 -3.33 6.34; Ti 5.59 -3.80 4.22; Ti -6.21 3.04 4.20; Ti -4.87 -1.62 6.31; Ti -3.15 -4.15 6.29; Ru 5.45 -4.52 -4.37; Ti -0.37 -0.40 8.40; N 0.01 1.71 8.41; Ru -5.33 1.72 -6.55; N 1.71 -0.82 8.44; N -2.42 0.07 8.35; Ru -3.97 4.06 -6.58; Ru 0.07 0.17 -8.70; Ru 4.13 4.07 -6.53; N -0.69 -2.55 8.39; Ti 2.06 1.39 8.49; Ti -2.05 2.14 8.39; Ru 2.74 0.16 -8.55; Ti 1.35 -2.89 8.40; Ru 5.47 -2.96 -6.50; Ti -2.78 -2.01 8.36; Ru 1.39 2.50 -8.60; Ru -2.65 0.14 -8.71; Ru 1.43 -2.18 -8.73; Ru -1.28 -2.18 -8.76; Ru -1.29 2.53 -8.74; N 5.58 -3.76 6.34; Ti 0.35 3.96 8.44; N -6.22 3.05 6.31; Ti 3.92 -1.27 8.50; N 2.54 3.47 8.46; Ti -4.45 0.53 8.37; N 4.28 0.95 8.43; N -1.69 4.24 8.38; Ti -1.05 -4.62 8.37; N -4.14 2.68 8.38; Ru 4.11 -2.18 -8.55; N 3.44 -3.36 8.46; Ru -3.95 -2.19 -8.68; N -4.84 -1.59 8.40; N -3.14 -4.12 8.38; Ru 4.15 2.52 -8.60; Ru -3.99 2.47 -8.74; Ru 0.05 4.85 -8.69; Ru 2.77 4.86 -8.56; Ru 5.50 0.17 -8.63; Ru -2.64 4.87 -8.79; Ru -0.32 1.31 10.51; Ru 1.11 -1.06 10.55; Ti -6.18 3.03 8.40; Ti 5.64 -3.83 8.45; Ru -1.78 -1.11 10.67; Ru 2.78 1.71 -10.54; Ru -0.39 -3.32 10.53; Ru -3.11 1.15 10.67; Ru -1.71 3.71 10.49; Ru -5.32 4.81 -8.75; Ru 4.10 -0.61 -10.53; Ru 2.49 -3.44 10.64; Ru -4.46 -1.18 10.49; Ru 1.48 4.07 -10.63; Ru -3.08 -3.56 10.50; Ru 3.61 3.53 10.70; Ru -4.44 3.43 10.53; Ru -5.87 1.16 10.53; Ru 5.45 -2.97 -10.60"}, "run_times": ["relaxations with the learned potential PET-MAD, which propose the guest's sites, 3 runs (96 to 184 atoms): 133 to 280 s each on 16 vCPUs (AMD EPYC, Intel Xeon).", "r²SCAN relaxation, 4 runs (96 to 97 atoms): 80 to 884 s each on 8 vCPUs (AMD EPYC, Intel Xeon).", "r²SCAN single point, with a search for lower electronic states, in the DFT code, 2 runs (96 atoms): 664 to 1,200 s each on 8 vCPUs (AMD EPYC).", "PBEsol stresses of the perfect crystal, for its lattice, in the DFT code (2 atoms): 13 s on 16 vCPUs (AMD EPYC).", "PBEsol single point, with a search for lower electronic states, in the DFT code, 2 runs (96 atoms): 517 to 578 s each on 8 vCPUs (AMD EPYC).", "RPBE stresses of the perfect crystal, for its lattice, in the DFT code (2 atoms): 13 s on 16 vCPUs (AMD EPYC).", "RPBE single point, with a search for lower electronic states, in the DFT code, 2 runs (96 atoms): 588 to 621 s each on 8 vCPUs (AMD EPYC).", "r²SCAN relaxation, 14 runs (184 to 185 atoms): 370 to 2,082 s each on 16 vCPUs (AMD EPYC, AMD EPYC 9755, Intel Xeon, Intel Xeon 6975P-C, Intel Xeon Platinum 8375C).", "r²SCAN single point, with a search for lower electronic states, in the DFT code, 9 runs (184 atoms): 1,301 to 5,556 s each on 16 vCPUs (AMD EPYC, AMD EPYC 9R45, Intel Xeon).", "PBEsol single point, with a search for lower electronic states, in the DFT code (184 atoms): 1,077 s on 16 vCPUs (Intel Xeon).", "PBEsol single point, with a search for lower electronic states, in the DFT code, 2 runs (184 atoms): 29 to 40 s each on one H200.", "RPBE single point, with a search for lower electronic states, in the DFT code (184 atoms): 1,765 s on 16 vCPUs (Intel Xeon).", "RPBE single point, with a search for lower electronic states, in the DFT code, 2 runs (184 atoms): 37 to 39 s each on one H200.", "r²SCAN relaxation (184 atoms): 20 s on one H200.", "r²SCAN relaxation (184 atoms): 19 s on one H100.", "r²SCAN single point, with a search for lower electronic states, in the DFT code (184 atoms): 73 s on one H200.", "r²SCAN single point, with a search for lower electronic states, in the DFT code, 3 runs (184 to 185 atoms): 79 to 202 s each on one H100.", "PBEsol single point, with a search for lower electronic states, in the DFT code, 3 runs (184 to 185 atoms): 41 to 46 s each on one H100.", "RPBE single point, with a search for lower electronic states, in the DFT code, 3 runs (184 to 185 atoms): 45 to 47 s each on one H100."]}